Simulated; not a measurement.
{"formula": "Ba2ScTaS6", "space_group": "P2_1/c", "property": "Bader charges", "method": {"name": "r²SCAN, with Bader's analysis of the density", "program": "our DFT code", "known_error": "In our tests on over 100 crystals, our DFT code's and VASP's mean charges of an element differed by 0.01 e in the median, and by about 0.3 e at most, in perchlorates, where our DFT code's match a calculation with all the electrons."}, "notes": ["A Bader charge is not an oxidation state: in a salt it's usually smaller, and in an alloy it also counts how the atoms share the space.", "Our own script averages the atoms' charges, and gives any maximum of the density on a bond between two like atoms of a non-metal or metalloid to those atoms.", "The values leave out spin–orbit coupling."], "structure": {"cell": {"a": 6.964, "b": 6.979, "c": 12.07, "beta": 125.14}, "sites": [["Ba", "4e", 0.2567, 0.0372, 0.7497], ["Sc", "2a", 0, 0, 0], ["Ta", "2d", 0.5, 0, 0.5], ["S", "4e", 0.2014, 0.0016, 0.2559], ["S", "4e", 0.2531, 0.712, 0.0289], ["S", "4e", 0.3163, 0.2224, 0.0278]], "relaxed_in": "r²SCAN", "starting_structure": "a calculated one from the Open Quantum Materials Database"}, "values": {"mean_charges_e": {"Ba": 1.53, "Sc": 1.87, "Ta": 2.28, "S": -1.2}, "mean_basin_volumes_Å3": {"Ba": 26.0, "Sc": 10.0, "Ta": 11.8, "S": 27.7}}, "ground_state": {"method": "r²SCAN", "program": "our DFT code", "energy_above_hull_meV_per_atom": 19, "magnetic_order": "none"}, "notes_on_the_results": {"notes": ["The remaining notes are on the crystal's structure and ground state.", "At its size, the gap in r²SCAN is typically 20 to 40% too narrow, by our tests, and can be under half the real one."]}, "run_times": {"this_property": ["Our DFT code, r²SCAN single point with Bader charges (20 atoms, 90 k-points): 16 s on 16 vCPUs (AMD EPYC)."]}}